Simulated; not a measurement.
{"formula": "Cs2RbOCl", "space_group": "Cmcm", "property": "electric field gradients and quadrupole couplings", "method": {"name": "r²SCAN+rVV10", "program": "dft", "known_error": "In our tests on 74 crystals, 83 quadrupole couplings of various elements lay typically 10% from the measured ones, and within 25% four times in five, though small ones can be far off."}, "notes": ["The gradients are for atoms at rest. Vzz is the tensor's principal value of largest size. A coupling is the size of eQVzz/h, for the isotope's tabulated quadrupole moment Q (Stone, IAEA, INDC(NDS)-0833, 2021).", "The remaining notes are on the crystal's structure and ground state.", "The gap in r²SCAN+rVV10 is typically 20 to 30% too narrow, by our tests."], "structure": {"cell": {"a": 4.241, "b": 14.531, "c": 10.546}, "sites": [["Cs", "8f", 0, 0.371, 0.0482], ["Rb", "4c", 0, 0.0642, 0.25], ["O", "4a", 0, 0, 0], ["Cl", "4c", 0, 0.734, 0.25]], "relaxed_in": "r²SCAN+rVV10", "starting_structure": "a calculated one from the Alexandria database"}, "values": {"sites": {"Cs": {"Vzz_1e21_V_per_m2": 14.5, "asymmetry": 0.21, "isotope": "133Cs", "quadrupole_coupling_size_MHz": 1.21, "highest_NQR_line_MHz": 0.257}, "Rb": {"Vzz_1e21_V_per_m2": -13.0, "asymmetry": 0.64, "isotope": "87Rb", "quadrupole_coupling_size_MHz": 42.0, "highest_NQR_line_MHz": 22.4}, "O": {"Vzz_1e21_V_per_m2": 1.81, "asymmetry": 0.2, "isotope": "17O", "quadrupole_coupling_size_MHz": 1.12, "highest_NQR_line_MHz": 0.334}, "Cl": {"Vzz_1e21_V_per_m2": 1.05, "asymmetry": 0.61, "Vzz_axis": "along b", "isotope": "35Cl", "quadrupole_coupling_size_MHz": 2.07, "highest_NQR_line_MHz": 1.1}}}, "ground_state": {"method": "r²SCAN+rVV10", "program": "dft", "energy_above_hull_meV_per_atom": 25, "magnetic_order": "none"}, "notes_on_the_results": {"notes": ["By Löwdin's projections, Cl's p orbital along the axis of Vzz holds 1.85 electrons, and the two across it 1.85 each on average. These counts move charge from anions to cations, so they compare only between sites with like neighbours, and to about 0.03 electron. In our tests an imbalance of under 0.2 electron followed the gradient poorly."]}, "run_times": {"this_property": ["r²SCAN+rVV10 single point with electric field gradients (10 atoms, 144 k-points): 30 s on 4 vCPUs (Intel Xeon).", "r²SCAN+rVV10 single point (10 atoms, 144 k-points): 37 s on 4 vCPUs (Intel Xeon).", "Together these used 4.5 vCPU-minutes."]}}